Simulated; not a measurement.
{"formula": "BaZnSn", "space_group": "P6_3/mmc", "property": "Seebeck coefficient against doping and temperature", "of": {"carriers": "electrons"}, "method": {"name": "Boltzmann equation at a constant relaxation time, on r²SCAN's bands with spin–orbit coupling", "program": "The DFT code and BoltzTraP2 26.3.1", "known_error": "In our tests on six undoped semimetals at 300 K, it had the wrong sign in four, and missed the measured coefficients by 9 to 177 μV/K. In later tests with the DFT code on ScAs and WSi₂, whose bands overlap by over 1 eV, it had the right signs, and missed their small coefficients by up to 7 μV/K. Our only test on a doped crystal whose bands overlap by over 0.1 eV in r²SCAN was Cu₃SbSe₄, which is really a semiconductor, and there it missed measured coefficients by up to 340 μV/K. Our checks add no k-points between the lines that a note describes, so a value can occasionally be off by several times what they show, above all where many bands cross near an edge, as in a supercell."}, "notes": ["Each mass is that of one parabolic band with as many electrons and the same conductivity or Seebeck coefficient. Those are of the electrons alone, and count the undoped crystal's own among them.", "The values without an axis are for grains of all orientations side by side.", "While one sign of carrier conducts, the coefficient depends on how the relaxation time changes with energy, and not on its length. The second set of values has scattering in proportion to the density of states, which in doped crystals missed measurements by more, nearly always falling short, and sometimes had the wrong sign. Among undoped semimetals it had the measured sign in CoSi, NbP, NbAs, TaAs and ScAs, but on r²SCAN's bands not in Fe₂VAl.", "Doping only moves the Fermi level in the static crystal's bands, which is crude at 10²¹ per cm³. Phonon drag and polarons are left out, and whether the crystal can be so doped or so heated isn't calculated."], "caution": "Some of these results are doubtful; see the notes after them.", "values": {"net_doping_per_cm3": [1e+18, 1e+19, 1e+20, 1e+21], "seebeck_coefficient_microvolt_per_K": {"300 K": [-6, -6, -8, -15], "600 K": [-9, -10, -13, -31], "900 K": [-9, -10, -14, -42]}, "seebeck_coefficient_with_scattering_by_density_of_states_microvolt_per_K": {"300 K": [16, 16, 15, 13], "600 K": [32, 32, 32, 27], "900 K": [36, 36, 37, 37]}, "seebeck_coefficient_by_axis_microvolt_per_K": {"a": {"300 K": [-2, -2, -3, -13], "600 K": [-2, -2, -5, -28], "900 K": [0, 0, -4, -36]}, "c": {"300 K": [-37, -37, -35, -27], "600 K": [-66, -65, -64, -50], "900 K": [-86, -86, -85, -72]}}, "conductivity_over_relaxation_time_1e18_per_ohm_m_s": {"300 K": [46, 46, 47, 58], "600 K": [48, 48, 48, 59], "900 K": [51, 51, 51, 60]}, "conductivity_over_relaxation_time_by_axis_1e18_per_ohm_m_s": {"a": {"300 K": [61, 61, 61, 70], "600 K": [63, 63, 63, 73], "900 K": [67, 67, 68, 76]}, "c": {"300 K": [17, 17, 18, 32], "600 K": [17, 17, 18, 31], "900 K": [17, 17, 19, 30]}}, "undoped_seebeck_coefficient_microvolt_per_K": {"300 K": -6, "600 K": -9, "900 K": -9}, "undoped_seebeck_coefficient_with_scattering_by_density_of_states_microvolt_per_K": {"300 K": 16, "600 K": 32, "900 K": 36}, "undoped_seebeck_coefficient_by_axis_microvolt_per_K": {"a": {"300 K": -2, "600 K": -2, "900 K": 0}, "c": {"300 K": -37, "600 K": -66, "900 K": -86}}, "undoped_conductivity_over_relaxation_time_1e18_per_ohm_m_s": {"300 K": 46, "600 K": 48, "900 K": 51}, "undoped_conductivity_over_relaxation_time_by_axis_1e18_per_ohm_m_s": {"a": {"300 K": 61, "600 K": 63, "900 K": 67}, "c": {"300 K": 17, "600 K": 17, "900 K": 17}}, "undoped_carriers_of_each_sign_per_cm3": {"300 K": 3.2e+20, "600 K": 3.6e+20, "900 K": 4.3e+20}, "fermi_level_above_the_conduction_band_bottom_eV": {"300 K": [0.15, 0.15, 0.17, 0.3], "600 K": [0.14, 0.14, 0.16, 0.29], "900 K": [0.13, 0.13, 0.14, 0.27]}, "conductivity_mass_in_electron_masses": {"300 K": [0.53, 0.53, 0.56, 0.74], "600 K": [0.59, 0.59, 0.61, 0.78], "900 K": [0.68, 0.68, 0.69, 0.83]}, "seebeck_mass_in_electron_masses": {"300 K": [1.0, 1.0, 1.0, 1.2], "600 K": [1.1, 1.1, 1.1, 1.4], "900 K": [1.2, 1.2, 1.2, 1.5]}, "highest_power_factor_over_relaxation_time_1e10_W_per_m_K2_s": {"300 K": 1.3, "600 K": 5.8, "900 K": 11}, "doping_at_that_power_factor_per_cm3": {"300 K": 1e+21, "600 K": 1e+21, "900 K": 1e+21}, "seebeck_coefficient_at_that_power_factor_microvolt_per_K": {"300 K": -15, "600 K": -31, "900 K": -42}, "overlap_of_these_bands_eV": 0.71}, "structure": {"cell": {"a": 4.692, "c": 9.977}, "sites": [["Ba", "2a", 0, 0, 0], ["Zn", "2c", "1/3", "2/3", 0.25], ["Sn", "2d", "1/3", "2/3", 0.75]], "relaxed_in": "r²SCAN", "starting_structure": "a measured one from the Crystallography Open Database"}, "ground_state": {"method": "r²SCAN", "program": "dft", "energy_above_hull_meV_per_atom": 0, "magnetic_order": "none"}, "notes_on_the_results": {"notes": ["The undoped crystal's own electrons and holes change the coefficient by 10 μV/K or more up to 10²¹ per cm³ at 300 K, up to 10²¹ at 600 K and up to 10²¹ at 900 K, and the second set's often at heavier doping and lower temperature too. Those values hang on the overlap, and on giving electrons and holes the same relaxation time. r²SCAN can close a real gap.", "The bands have an overlap of 0.71 eV, against an overlap of 0.57 eV without spin–orbit coupling. A narrow gap or an overlap can change much with the method, and these results with it.", "Within 0.3 eV of their bottom, the conduction bands have minima at M (3 valleys). Valleys with a barrier of under 15 meV between them count as one. Where two bands cross, the interpolation can make the crossing look like a valley.", "The sums count the calculated bands' states within 1.2 eV of the band edges, with BoltzTraP2's limit on the Fermi function's argument (fd._FD_XMAX) set to 60. For the second set, our script finds the mean squared velocity at each energy in bins of 0.005 meV, on up to eight randomly shifted k-meshes.", "BoltzTraP2 interpolated the bands from 2,071 k-points that symmetry leaves distinct, and misses further points near the edges by about 2 meV. The crystal's lattice planes lie up to 10.0 Å apart, so each k-point near a band edge was put on a line of 16 across the zone, at right angles to those planes. As a check, the sums were repeated with lines of half as many, and with a Fourier series that is smoother from one line to the next, and on a coarser mesh of the interpolated bands, each time with other random shifts. That changes the given tables of Seebeck coefficients and conductivities by 2% or less, with a coefficient's size taken as at least 86 μV/K and at most 500.", "If the real crystal has a gap, even HSE06 may leave it too narrow or closed, since the structure was relaxed without one, which can move the bonds that set it.", "The undoped values hang on the overlap, and the coefficient above all on the assumption that electrons and holes have the same relaxation time. At 300, 600 and 900 K the two sets disagree even in its sign, so the bands alone don't settle it.", "The highest power factor is sought among the dopings of 10¹⁷ to 10²¹ per cm³ that give the coefficient the carriers' own sign, and leave the Fermi level within 0.5 eV of the overlap. At 300, 600 and 900 K it is still rising at one of those limits. At 300, 600 and 900 K its coefficient is under 100 μV/K in size, so the carriers' own conduction of heat would leave a poor thermoelectric."]}, "run_times": {"this_property": ["r²SCAN+SOC single point with band energies, 4 runs (6 atoms, 405 k-points): from 28 s (bands at 158 k-points) to 44 s (bands at 244 k-points) on 16 vCPUs (AMD EPYC), summing to 2.3 min.", "r²SCAN+SOC single point with band energies, 6 runs (6 atoms, 405 k-points): from 4.1 min (bands at 241 k-points) to 5.7 min (bands at 240 k-points) on 4 vCPUs (Intel Xeon), summing to 28 min.", "BoltzTraP2, band interpolation and Boltzmann transport, 4 runs (6 atoms, 9 bands): from 70 s to 2.6 min (both of those: 2,071 irreducible k-points) on 4 vCPUs (AMD EPYC), summing to 7.8 min.", "BoltzTraP2, band interpolation and search for valleys (6 atoms, 9 bands, 633 irreducible k-points): 22 s on 4 vCPUs (Intel Xeon).", "Together these used 3.0 vCPU-hours."]}}